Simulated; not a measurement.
{"formula": "Ba2MgBi3", "space_group": "Pnma", "property": "relaxed structure and formation energy", "method": {"name": "r²SCAN+rVV10", "program": "dft"}, "notes": ["The values with spin–orbit coupling rest on a further run, with no atom moved. All the others leave it out.", "The hull is built from a list of measured and predicted phases of these elements, in the same method. Most of those were relaxed by a learned potential and then loosely by DFT, which in a few left the potential's cell as it was.", "Without spin–orbit coupling, which lowers free atoms of Tl, Pb, Bi and Po, the cohesive energy is too high.", "The states at the Fermi level are averaged over about 0.1 eV.", "A label such as Ba1 counts that element's sites, in the structure's order.", "The formation energy is relative to bcc Ba, hcp Mg and rhombohedral Bi.", "Our list of phases has no other structure of this formula, so none was compared."], "values": {"formation_energy_eV_per_atom": -0.863, "energy_above_hull_meV_per_atom": 52, "cohesive_energy_eV_per_atom": 3.18, "band_gap_eV": 0.0, "states_at_fermi_level_per_eV_per_atom": 0.34, "unenhanced_sommerfeld_coefficient_mJ_per_K2_per_mol_of_atoms": 0.81, "density_g_per_cm3": 7.0, "volume_Å3_per_atom": 36.61, "magnetic_order": "none", "formation_energy_with_spin_orbit_eV_per_atom": -0.868, "band_gap_with_spin_orbit_eV": 0.0, "states_at_fermi_level_with_spin_orbit_per_eV_per_atom": 0.34, "dimensions_of_bonding": 3, "is_polar": false, "nearest_neighbours_Å": {"Mg–Bi": 2.97, "Bi–Bi": 2.99, "Ba–Bi": 3.55}, "neighbours": {"Ba1": "7 Bi (2 at 3.61, 3 at 3.65 and 2 at 3.68 Å), 1 Mg at 3.87 Å and 1 Ba at 4.30 Å", "Ba2": "9 Bi at 3.55 to 3.85 Å, 2 Mg at 4.08 Å and 1 Ba at 4.30 Å", "Mg": "4 Bi (2 at 2.97, 1 at 2.99 and 1 at 3.01 Å), 2 Mg at 3.59 Å and 3 Ba (1 at 3.87 and 2 at 4.08 Å)", "Bi1": "2 Bi at 2.99 and 3.50 Å and 6 Ba (2 at 3.55, 2 at 3.65 and 2 at 3.85 Å)", "Bi2": "2 Bi at 2.99 and 3.50 Å, 1 Mg at 3.01 Å and 6 Ba (2 at 3.62, 2 at 3.68 and 2 at 3.83 Å)", "Bi3": "3 Mg (2 at 2.97 and 1 at 2.99 Å) and 4 Ba (2 at 3.61, 1 at 3.65 and 1 at 3.72 Å)"}, "lowest_mixture_of_other_formulas": [{"formula": "BaMgBi2", "space_group": "Imm2", "share_of_atoms": 0.667, "formation_energy_eV_per_atom": -0.819, "structure_is_from": "our own calculations"}, {"formula": "Ba11Bi10", "space_group": "Immm", "share_of_atoms": 0.269, "formation_energy_eV_per_atom": -1.142, "structure_is_by_analogy": true}, {"formula": "Ba2Bi3", "space_group": "Immm", "share_of_atoms": 0.064, "formation_energy_eV_per_atom": -0.952, "structure_is_from": "the Materials Project"}], "energy_above_that_mixture_meV_per_atom": 52}, "structure": {"cell": {"a": 8.451, "b": 5.055, "c": 20.567}, "sites": [["Ba", "4c", 0.14, 0.25, 0.0825], ["Ba", "4c", 0.1521, 0.25, 0.2916], ["Mg", "4c", 0.4453, 0.25, 0.9421], ["Bi", "4c", 0.0603, 0.25, 0.8193], ["Bi", "4c", 0.1464, 0.25, 0.6785], ["Bi", "4c", 0.227, 0.25, 0.47]], "relaxed_in": "r²SCAN+rVV10", "before_relaxation": {"source": "a calculated one from the Alexandria database", "space_group": "Pnma", "cell": {"a": 8.503, "b": 5.142, "c": 20.766}, "sites": [["Ba", "4c", 0.14, 0.25, 0.0811], ["Ba", "4c", 0.1408, 0.25, 0.2913], ["Mg", "4c", 0.4442, 0.25, 0.9394], ["Bi", "4c", 0.0739, 0.25, 0.8229], ["Bi", "4c", 0.1567, 0.25, 0.6798], ["Bi", "4c", 0.2258, 0.25, 0.4698]]}}, "notes_on_the_results": {"notes": ["DFT reaches this structure both by itself and after a learned potential has taken the relaxation's first steps. No distortion of lower symmetry was looked for, except any that an order of spins or orbitals brings, so the crystal may be unstable against one.", "No lower state came from starting with parallel or opposed spins."], "on_the_method": {"known_error": "On compounds with a large volume per atom in our tests, it missed measured formation enthalpies by 0.06 eV per atom and volumes by 1.7% on average. Its competing phases and elements may have used any of our builds. Put on one zero, their energies agreed within 0.13 meV per atom in nine of ten, but about one magnetic run in fifty ended in another state."}}, "run_times": {"relaxation_and_ground_state": ["The learned potential PET-MAD, first guess at the structure, which DFT may not use (24 atoms): 14 s on 4 vCPUs (AMD EPYC).", "r²SCAN+rVV10 single point, 10 runs: from 12 s (24 atoms, 48 k-points, light settings) to 77 s (24 atoms, 48 k-points, spin-polarised, light settings) on 16 vCPUs, summing to 5.0 min.", "r²SCAN+rVV10 relaxation, 3 runs (24 atoms): from 28 s (16 k-points, 5 steps) to 61 s (100 k-points, 5 steps) on 16 vCPUs, summing to 2.1 min.", "r²SCAN+rVV10 single point with band energies (24 atoms, 48 k-points, bands at 90 k-points): 1.7 min on 16 vCPUs (Intel Xeon).", "r²SCAN+rVV10 single point with density of states (24 atoms, 24 k-points, 192-point k-mesh for the density of states): 51 s on 16 vCPUs (Intel Xeon).", "r²SCAN+rVV10+SOC single point with density of states (24 atoms, 24 k-points, 192-point k-mesh for the density of states): 2.6 min on 16 vCPUs (Intel Xeon).", "Together these used 3.3 vCPU-hours."]}}